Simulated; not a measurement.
{"formula": "K3SbCl7", "space_group": "Cm", "property": "magnetic ground state among collinear orders", "method": {"name": "r²SCAN+rVV10", "program": "dft", "known_error": "On insulators without a U in our tests, it told rightly whether a magnet has a net moment or is an antiferromagnet in 124 of 135, missed measured ordered moments by 0.4 μB on average, and gave an order to 9 of 22 that really have none. Its competing phases and elements may have used any of our builds. Put on one zero, their energies agreed within 0.13 meV per atom in nine of ten, but about one magnetic run in fifty ended in another state."}, "notes": ["The moments are spins alone, and a site's is that within a sphere whose radius is about 0.4 of its atom's shortest bond.", "A label such as Cl1 counts that element's sites, in the structure's order.", "The values with spin–orbit coupling rest on a further run, with no atom moved and the spins started along c. All the others leave it out."], "caution": "Some of these results are doubtful; see the notes after them.", "structure": {"cell": {"a": 9.003, "b": 9.973, "c": 7.593, "beta": 105.1}, "sites": [["K", "2a", 0, 0, 0], ["K", "4b", 0.0094, 0.2725, 0.5417], ["Sb", "2a", 0.4821, 0, 0.039], ["Cl", "2a", 0.3262, 0, 0.2861], ["Cl", "2a", 0.6418, 0, 0.8189], ["Cl", "2a", 0.9064, 0, 0.5903], ["Cl", "4b", 0.1463, 0.3126, 0.2078], ["Cl", "4b", 0.3124, 0.1777, 0.8483]], "relaxed_in": "r²SCAN+rVV10", "starting_structure": "a calculated one from the Alexandria database"}, "values": {"magnetic_order": "antiferromagnetic", "kind_of_order_is_decided_in_this_method": false, "net_moment_μB_per_formula_unit": 0.0, "site_moments_μB": {"Sb": [0.18, -0.18], "Cl1": [0.11, -0.11], "Cl2": [0.08, -0.08], "Cl4": [0.1, -0.1], "Cl5": [0.1, -0.1]}, "with_spin_orbit": {"sizes_of_spin_moments_μB": {"Sb": 0.18}}, "without_it_on_the_same_k_points": {"sizes_of_spin_moments_μB": {"Sb": 0.18}}, "list_of_orders": [{"order": "the ground state's order (spins opposed in half of the Sb–Sb pairs at 6.72 Å and none at 7.59 Å)", "energy_meV_per_magnetic_atom": -0.4}, {"order": "spins opposed in half of the Sb–Sb pairs at 6.72 Å and all at 7.59 Å", "energy_meV_per_magnetic_atom": -0.3}, {"order": "spins opposed in all of the Sb–Sb pairs at 6.72 Å and all at 7.59 Å", "energy_meV_per_magnetic_atom": -0.2}, {"order": "spins opposed in all of the Sb–Sb pairs at 6.72 Å and none at 7.59 Å", "energy_meV_per_magnetic_atom": -0.2}, {"order": "parallel spins", "energy_meV_per_magnetic_atom": 0}]}, "ground_state": {"method": "r²SCAN+rVV10", "program": "dft", "energy_above_hull_meV_per_atom": 82}, "notes_on_the_results": {"notes": ["By their coarse meshes of k-points, the list's energies can be several meV off.", "The crystal's relaxation moved far from the starting structure.", "The magnetic order is undecided, since the lowest states are too close to rank with confidence. One of them has a net moment of 1.0 μB per formula unit, and the values are for another. Spins are parallel out to 2.62 Å, and opposed in half of the Cl1–Cl4 pairs at 3.49 Å and in none of the Cl4–Cl5 pairs at 3.50 Å. With its spins parallel, the net moment is 1.00 μB per formula unit, which counts the spin outside the spheres too.", "This is the lowest state found from 11 collinear starts. The list's distances and energies, per magnetic atom, are from rougher runs with fewer k-points, on the structure relaxed from parallel spins. With the full k-points, and relaxed only where that promised a gain, this state lies 0.4 meV per magnetic atom below parallel spins. Relaxing this order promised next to no gain, so its structure is the one to which the parallel start relaxed. The gap depends on the order: in r²SCAN+rVV10 and on the same k-points, another state, with a net moment of 1.0 μB per formula unit, has a gap that is 0.15 eV narrower. The list leaves out further states, from −0.2 up. The atoms that count as magnetic here are all of the Sb and 5/7 of the Cl.", "In r²SCAN+rVV10, a gap as narrow as this crystal's is often half the real one, or less.", "By the formula's charges, its Sb has a partly filled s shell, so in the real crystal those ions may split into two valences, and have no moments. In our tests the lowest forms of BaBiO₃, SrBiO₃ and BiO₂ had two Bi sites and no moments."]}}